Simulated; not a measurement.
{"formula": "Ti8Si2Sb", "space_group": "C2/m", "property": "plasma frequency and Fermi velocity", "method": {"name": "r²SCAN", "program": "The DFT code and BoltzTraP2 26.3.1", "known_error": "In our tests on 28 metals, its plasma frequencies missed the measured ones by 13% in the median and were mostly too high, most of all in the magnets Fe and FeSn, at 1.7 and 2.6 times the measured."}, "notes": ["BoltzTraP2 interpolated the bands from 1202 irreducible k-points. The sums over the Fermi surface are at 300 K, without spin–orbit coupling. The plasma frequency is Drude's, unscreened. All electrons are taken to have one mean free path λ, which isn't calculated. Correlations that make electrons heavier are left out.", "These are the figures of the magnetic order that is given, and can change much with that order.", "The remaining notes are on the crystal's structure and ground state.", "r²SCAN can give a metal moments that are too large, or that the real one lacks, and can choose the wrong order."], "caution": "The crystal's structure or ground state is in some doubt; see the notes after the results.", "structure": {"cell": {"a": 14.717, "b": 4.039, "c": 6.981, "beta": 117.69}, "sites": [["Ti", "4i", 0.0895, 0, 0.4611], ["Ti", "4i", 0.1779, 0, 0.9097], ["Ti", "4i", 0.321, 0, 0.722], ["Ti", "4i", 0.4604, 0, 0.2487], ["Si", "4i", 0.3019, 0, 0.3286], ["Sb", "2a", 0, 0, 0]], "relaxed_in": "r²SCAN", "starting_structure": "a calculated one from the Alexandria database"}, "values": {"plasma_frequency_eV": 1.5, "rms_fermi_velocity_1e5_m_per_s": 1.54, "resistivity_times_mean_free_path_1e-16_ohm_m2": 36.1, "lowest_plasma_frequency_eV": 1.27, "highest_plasma_frequency_eV": 1.68, "resistivity_times_mean_free_path_along_best_axis_1e-16_ohm_m2": 28.9, "resistivity_times_mean_free_path_along_worst_axis_1e-16_ohm_m2": 48.4}, "ground_state": {"method": "r²SCAN", "program": "dft", "energy_above_hull_meV_per_atom": 81, "magnetic_order": "antiferromagnetic", "kind_of_order_is_decided_in_this_method": false}, "notes_on_the_results": {"notes": ["The plasma frequency is 1.68 eV along b, 1.53 at 14° from c and 1.27 at 14° from the normal to the bc plane, with a root mean square of 1.50. On their own k-mesh, these sums have 0.61 states per eV and atom at the Fermi level.", "The resistivity times λ is 28.9 × 10⁻¹⁶ Ω m² along b, 36.0 at 13° from c and 48.4 at 13° from the normal to the bc plane, with a harmonic mean of 36.1.", "The remaining notes are on the crystal's structure and ground state.", "The magnetic order is undecided, since the lowest states are too close to rank with confidence."]}, "run_times": {"this_property": ["r²SCAN single point with band energies, 10 runs (22 atoms, 240 k-points, spin-polarised): from 58 s (bands at 400 k-points) to 3.3 min (bands at 320 k-points) on 16 vCPUs, summing to 18 min.", "BoltzTraP2, band interpolation and Boltzmann transport, 4 runs (22 atoms): from 6 s (26 bands, 69 irreducible k-points) to 12 s (28 bands, 1,202 irreducible k-points) on 4 vCPUs (AMD EPYC), summing to 30 s.", "Together these used 4.9 vCPU-hours."]}}